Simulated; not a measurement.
{"formula": "MnIBr", "space_group": "P2_1/c", "property": "refractive index and optical absorption", "method": {"name": "r²SCAN+U+rVV10 by independent particles, moved to HSE06's gap, without excitons, local fields, phonons or spin–orbit coupling", "program": "dft", "known_error": "We have no test on magnets, and in our tests on 54 other crystals with direct gaps over 1.2 eV, it missed the refractive index measured below the gap by 3% on average."}, "notes": ["In a magnet one shift for all transitions is crude, and those within an ion's own shell, which colour many such crystals, are missing. Local fields would lower the index and the absorption most for light polarised perpendicular to its layers. In our tests on four layered semiconductors, that index less the one within the layers was 0.2 to 0.6 too high, so a large birefringence may be half the real one, and a small one many times too small or of the wrong sign. If p, d or f levels of I form a band edge, spin–orbit coupling mixes them, which can brighten a weak or forbidden transition, though not one that parity forbids, and can shrink the spread between polarisations.", "Spin–orbit coupling, which is left out, narrows the band gap by an estimated 0.05 eV, and may move the onsets by as much.", "The onsets share the error of HSE06's gap. We have no test on such magnets, and in our tests on 44 magnetic insulators of 3d metals HSE06 missed the measured gap by 0.7 eV on average.", "The remaining notes are on the crystal's structure and ground state.", "In our tests on five chlorides and bromides, the gap in r²SCAN with a U was up to 1.5 eV too narrow.", "r²SCAN+U+rVV10 can choose the wrong magnetic order, or give one to a crystal that really has none."], "values": {"refractive_index_at_long_wavelengths": 2.06, "electronic_permittivity": 4.25, "refractive_index_at_589_nm": 2.13, "refractive_index_at_589_nm_by_polarisation": {"nearly perpendicular to the bc plane": 2.09, "along b": 2.14, "at 3° from c": 2.15}, "birefringence_at_long_wavelengths": 0.046, "birefringence_at_589_nm": 0.054, "abbe_number": 22, "onset_of_direct_absorption_at_1_per_μm_eV": 4.29, "onset_above_band_gap_eV": 0.71, "onset_of_direct_absorption_at_10_per_μm_eV": 4.71, "direct_absorption_at_589_nm_per_μm": 0, "efficiency_of_an_ideal_solar_cell_0.5_μm_thick_by_direct_absorption_percent": 0.1}, "structure": {"cell": {"a": 6.682, "b": 7.987, "c": 6.942, "beta": 92.1}, "sites": [["Mn", "4e", 0.0013, 0.1248, 0.2436], ["I", "4e", 0.2588, 0.1214, 0.5915], ["Br", "4e", 0.2182, 0.6288, 0.5914]], "relaxed_in": "r²SCAN+U+rVV10 (U = 1.7 eV on Mn)", "starting_structure": "a calculated one from the Alexandria database"}, "ground_state": {"method": "r²SCAN+U+rVV10", "program": "dft", "energy_above_hull_meV_per_atom": 8, "magnetic_order": "antiferromagnetic"}, "notes_on_the_results": {"notes": ["Every transition is moved up by 0.51 eV, which makes the least direct gap 3.58 eV, as in HSE06. That is also its band gap.", "The transition across r²SCAN+U+rVV10's least direct gap is forbidden or nearly so: its Kane energy 2|p|²/m is under 0.01 eV. The first transition at that point whose mean Kane energy is 1 eV or more lies 1.12 eV higher.", "Direct absorption that is under 1 per μm, but can still matter in a thick piece, begins at the least direct gap of 3.58 eV.", "Some polarisation reaches 1 per μm at 4.03 eV, and at 4.47 eV all of them do, a spread of 0.44 eV. The first polarisation lies nearly perpendicular to the bc plane and the last nearly perpendicular to the ab plane, 76° apart.", "Up to 11 eV, the mean ε₂, smoothed by 0.1 eV, has peaks of 6.8 at 6.6 eV and 6.8 at 8.1 eV."]}, "run_times": {"this_property": ["HSE06 single point with band energies (24 atoms, 8 k-points, bands at 5 k-points, spin-polarised): 49 s on 32 vCPUs (Intel Xeon).", "r²SCAN+U+rVV10 single point with independent-particle optics (24 atoms, 60 k-points, 30-point k-mesh for the optics, 325 bands, k·p interpolation between the k-points, spin-polarised): 2.4 min on 16 vCPUs (AMD EPYC).", "r²SCAN+U+rVV10 single point with independent-particle optics (24 atoms, 60 k-points, 1 k-point for the optics, 94 empty bands, spin-polarised): 74 s on 16 vCPUs (AMD EPYC).", "Together these used 85 vCPU-minutes."]}}